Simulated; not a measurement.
{"material": "amorphous Hf₅₇Al₄₃ oxynitride with 18% N", "nominal_atomic_percent": {"Al": 16.3, "Hf": 21.61, "N": 11.18, "O": 50.91}, "how_its_cells_were_made": "The learned potential PET-MAD-S 1.6 cooled 6 melts of about 100 atoms (starting temperature 4300 to 4500 K) at 94 to 99 K/ps, with its pressure corrected to DFT's, to 45% of their starting temperature, and then to 300 K in a few ps. VASP, in r²SCAN+rVV10 without spin, then relaxed each glass's atoms and volume at 0 K. Springs kept the hot anions from pairing. So fast a quench leaves more disorder than a real glass has, and the composition may really crystallise or unmix.", "cell": "Number 4 of 6. One cell's values scatter about the glass's.", "atoms_in_the_cell": {"Al": 16, "Hf": 23, "N": 12, "O": 52}, "structure": {"method": "A learned potential's quench, last relaxed in r²SCAN+rVV10 by our DFT code.", "cubic_cell_side_angstrom": 10.578, "positions_angstrom": {"Al": [[4.6, 8.26, 6.96], [10.33, 0.52, 7.79], [0.49, 6.94, 3.08], [0.46, 9.37, 1.17], [0.96, 6.07, 0.51], [0.39, 2.32, 10.01], [6.09, 2.29, 4.11], [2.79, 8.16, 0.41], [7.79, 2.38, 9.57], [2.85, 6.11, 8.52], [6.15, 3.5, 1.26], [6.72, 6.43, 2.98], [3.19, 3.39, 5.11], [3.27, 2.11, 0.91], [0.14, 2.41, 5.47], [1.94, 0.56, 3.35]], "Hf": [[0.95, 3.71, 2.47], [5.75, 7.79, 9.84], [8.01, 10.07, 9.38], [10.14, 4.95, 7.95], [2.92, 10.5, 9.24], [8.46, 5.28, 0.2], [6.78, 9.86, 4.45], [9.12, 4.72, 4.68], [8.24, 8.67, 1.88], [7.85, 2.34, 6.54], [0.3, 7.97, 7.52], [2.51, 2.74, 7.92], [7.57, 7.56, 6.7], [5.6, 4.83, 8.69], [4.07, 8.25, 3.78], [5.71, 4.94, 5.3], [2.12, 6.06, 5.39], [4.03, 5.47, 1.73], [8.86, 1.99, 2.14], [2.22, 10.03, 6.18], [5.27, 1.16, 7.22], [5.95, 0.24, 1.4], [9.97, 9.87, 4.44]], "N": [[6.78, 9.2, 0.4], [9.97, 2.99, 3.77], [9.45, 3.74, 6.38], [1.38, 6.11, 7.37], [7.22, 1.2, 8.21], [9.23, 6.68, 7.29], [6.75, 8.68, 8.25], [6.47, 1.08, 5.42], [1.55, 0.83, 7.71], [0.59, 8.89, 5.76], [10.46, 2.53, 1.13], [8.24, 10.53, 3.03]], "O": [[6.63, 8.17, 3.11], [7.68, 1.16, 0.34], [2.18, 6.81, 9.99], [4.76, 3.35, 4.25], [10.18, 5.89, 9.97], [1.59, 3.31, 6.08], [9.68, 1.37, 9.2], [4.17, 9.99, 7.27], [4.09, 1.62, 8.73], [4.91, 6.28, 3.82], [6.35, 5.89, 6.95], [1.04, 7.68, 1.4], [2.01, 8.94, 8.08], [3.28, 7.86, 5.8], [8.69, 3.89, 9.17], [2.17, 7.19, 3.68], [9.81, 8.21, 3.21], [4.06, 8.89, 9.94], [3.76, 4.95, 5.95], [1.87, 9.73, 0.25], [3.69, 2.02, 6.21], [5.68, 8.45, 5.54], [4.26, 0.7, 0.59], [2.39, 1.99, 2.47], [4.75, 5.97, 10.53], [2.33, 4.4, 3.87], [10.51, 5.5, 2.04], [8.02, 6.65, 1.67], [7.27, 3.5, 4.74], [0.57, 10.32, 2.64], [0.14, 5.93, 4.6], [9.63, 9.52, 8.21], [4.41, 6.96, 8.17], [3.83, 7.67, 1.79], [2.95, 9.96, 4.18], [6.32, 3.42, 10.03], [9.57, 1.1, 6.23], [2.11, 1.82, 10.17], [5.19, 10.14, 3.12], [2.15, 4.84, 1.12], [1.04, 0.9, 4.86], [6.03, 5.05, 2.09], [6.4, 2.06, 2.4], [8.02, 3.69, 1.4], [8.34, 9.06, 5.47], [6.03, 3.39, 7.14], [3.59, 4.45, 8.61], [9.48, 9.38, 0.4], [7.06, 6.1, 9.62], [0.85, 3.55, 8.82], [7.49, 6.02, 4.54], [4.35, 3.45, 1.21]]}}, "density": {"method": "The volume that VASP's r²SCAN+rVV10 gave after the learned potential's quench.", "known_error": "It was 4% from the measured density (root mean square) in 45 oxide glasses and dense films.", "g_per_cm3": 7.77}, "thermal_conductivity": {"method": "Calculated by the harmonic theory of Allen and Feldman, in r²SCAN+rVV10 without spin, by our plane-wave PAW DFT code. That relaxed the cell's atoms again at its volume, to 0.003 eV/Å, and found its force constants by perturbation theory, at 500 eV and Γ. They were interpolated to 4×4×4 wavevectors, with the long-ranged forces of the Born charges. A mode's diffusivity sums its couplings to the others by the heat flux, and we gave that sum's delta function a Gaussian's standard deviation of 1.3 meV, which is four spacings of the lower half of the modes. The modes have Bose–Einstein statistics, and the structure is frozen at every temperature. Anharmonicity, the long free paths of sound waves, any electrons' heat and a film's interfaces are left out.", "known_error": "It usually reads low, and it failed its check on films. For about 55 bulk oxide glasses at room temperature, it gave a median 0.8 of the measured value, and 0.65 to 1.1 for eight in ten. About a quarter of those were measured as diffusivities, which we multiplied by our own heat capacities. For 19 oxide and nitride films the median was 0.8 too, but that range was 0.5 to 1.6, and it predicted the changes between one laboratory's films no better than assuming none. In–Zn and In–Ga–Zn oxides read 0.45 to 0.75, and no oxide of Hf or Zr could be checked. Other temperatures are nearly unchecked, and the cold values can be much lower still, as Si₃N₄'s was at 100 K.", "at_300_k_w_per_m_k": 0.837, "along_x_y_and_z_at_300_k_w_per_m_k": [0.852, 0.831, 0.827], "by_temperature_w_per_m_k": {"100 K": 0.367, "150 K": 0.53, "200 K": 0.661, "250 K": 0.762, "300 K": 0.837, "400 K": 0.933, "500 K": 0.988, "600 K": 1.02}}, "dielectric_response": {"method": "Perturbation theory in r²SCAN+rVV10 by our DFT code, on a shifted 2×2×2 mesh, with the ions' part from the harmonic modes at Γ. One soft mode can dominate that part in a cell.", "known_error": "These weren't themselves checked against measurements. In 356 oxide cells both constants were a median 2% above those of a method in VASP, whose static constant erred by about 25% against measured oxides. That one was 1.6 to 1.8 times too high for five of nine films with much La or Zr, and only 0.4 to 0.6 of the four highest measured constants, those of Nb₂O₅, SrTa₂O₆, LaLuO₃ and a bismuth borate.", "electronic_dielectric_constant": 4.43, "static_dielectric_constant": 18.0, "mean_born_charges_e": {"Al": 2.97, "Hf": 4.84, "N": -3.02, "O": -2.36}}, "run_times": ["r²SCAN+rVV10 relaxation, perturbation theory with a field and Allen–Feldman sums in our DFT code (103 atoms): 651 s on 16 vCPUs (AMD EPYC)."]}